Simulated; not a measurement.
{"material": "amorphous Ta₆₄Ti₁₃Zr₁₂Si₁₁ oxide", "family": "amorphous high-κ oxides", "design": {"base": "Ta", "second": "Zr", "second_percent": 12, "third": "Ti", "third_percent": 13, "fourth": "Si", "fourth_percent": 11, "nitrogen": 0}, "nominal_atomic_percent": {"O": 69.88, "Si": 3.31, "Ta": 19.28, "Ti": 3.92, "Zr": 3.61}, "method": "The learned potential PET-MAD-S 1.6 cooled 6 melts of about 102 atoms (starting temperature 3800 to 4500 K) at 84 to 99 K/ps, with its pressure corrected to DFT's, to 45% of their starting temperature, and then to 300 K in a few ps. r²SCAN+rVV10 then relaxed each glass's atoms and volume at 0 K. Springs kept the hot anions from pairing. So fast a quench leaves more disorder than a real glass has, and the composition may really crystallise or unmix. VASP then calculated the cells in r²SCAN+rVV10 at one k-point, without spin. A cell counts as relaxed if no force is over 0.15 eV/Å. A learned potential proposes how the ions follow a strain or a field, and directions in which it slides are pinned. That can leave one cell's modulus a fifth too high. The moduli are Voigt's averages, an upper bound. Neighbours are counted within 1.32 times the cation's usual distance to its three nearest anions, and their means are over the cations. The mean bond length averages each kind of bond's median. The formation energy is from the elements' crystals and molecules, whose runs had their own cutoff and k-meshes, with no correction. The electrons' responses are plain r²SCAN's. The spectrum is of independent electrons on a finer mesh, with the empty bands raised by HSE06's shift. Tauc's line is fitted where α is 30,000 to 200,000 per cm, and no gap is given where it ends well below the cells' lowest transitions. The index is at 633 nm, from ε∞ in a finite field, with that spectrum's dispersion.", "check_against_measurements": {"summary": "Against measurements on dense films and bulk glasses of oxides and oxynitrides, this method's mean error, and its root-mean-square error in a change, were: density 1% low and 5% (45 cases); Young's modulus 18% low and 21% (29 cases); index 1% high and 3% (34 cases); dielectric constant κ 3% low and 37% (76 cases); Tauc gap 13% low and 23% (31 cases, and 1 with no value). Over amorphous materials of all sorts, they were 1% high and 2% for 50 bond lengths, and 1% high and 13% for 53 coordination numbers. No formation energy or thermal conductivity was compared.", "properties": {"density": {"bar": "met", "least_change_taken_as_resolved": "12%"}, "Young's modulus": {"bar": "missed, with an error in a change of 21% (23% among films), against a bar of 11% and 64% for predicting no change", "least_change_taken_as_resolved": "26%"}, "refractive index": {"bar": "missed, with an error in a change of 4.1% among films, against a bar of 3.5% and 19% for predicting no change", "least_change_taken_as_resolved": "7%"}, "dielectric constant κ": {"bar": "missed, with an error in a change of 37% (45% among films), against a bar of 15% and 90% for predicting no change", "least_change_taken_as_resolved": "57%"}, "Tauc gap": {"bar": "missed, with an error in a change of 23%, against a bar of 9% and 39% for predicting no change", "least_change_taken_as_resolved": "26%"}, "mean bond length": {"bar": "missed, with an error in a change of 2.7% among films, against a bar of 2% and 22% for predicting no change", "least_change_taken_as_resolved": "4%"}, "mean coordination number": {"bar": "missed, with an error in a change of 13% (15% among films), against a bar of 10% and 69% for predicting no change", "least_change_taken_as_resolved": "17%"}}}, "density_g_per_cm3": {"mean": 6.475, "standard_error": 0.114, "cells": 6}, "youngs_modulus_gpa": {"mean": 97.482, "standard_error": 4.368, "cells": 6}, "refractive_index": {"mean": 2.073, "standard_error": 0.029, "cells": 4}, "static_dielectric_constant": {"mean": 17.558, "standard_error": 1.91, "cells": 4}, "tauc_gap_ev": {"mean": 4.494, "standard_error": 0.09, "cells": 4}, "mean_coordination": {"mean": 5.565, "standard_error": 0.041, "cells": 6}, "mean_bond_length_angstrom": {"mean": 1.952, "standard_error": 0.004, "cells": 6}, "formation_energy_ev_per_atom": {"mean": -3.114, "standard_error": 0.008, "cells": 6}, "reuss_lower_bound_on_youngs_modulus_gpa": 86.214, "neighbours": {"O": {"Si": {"number": 0.194, "median_distance_angstrom": 1.632}, "Ta": {"number": 1.597, "median_distance_angstrom": 1.968}, "Ti": {"number": 0.293, "median_distance_angstrom": 1.911}, "Zr": {"number": 0.314, "median_distance_angstrom": 2.108}}, "Si": {"O": {"number": 4.15, "median_distance_angstrom": 1.632}}, "Ta": {"O": {"number": 5.78, "median_distance_angstrom": 1.968}}, "Ti": {"O": {"number": 5.208, "median_distance_angstrom": 1.911}}, "Zr": {"O": {"number": 6.091, "median_distance_angstrom": 2.108}}}, "spectrum": {"note": "Near and below the gap it includes the defect states that so fast a quench leaves.", "photon_energy_ev": [3.5, 4.0, 4.5, 5.0, 5.5, 6.0, 6.5, 7.0, 7.5], "epsilon_2": [0.0, 0.0, 0.021, 0.541, 1.88, 3.578, 4.653, 5.043, 5.037]}, "notes_on_the_results": {"remarks": ["HSE06's highest filled and lowest empty levels at Γ, which may be a defect's, lie 4.71, 4.67, 4.49, 4.51 eV apart in the cells. It puts the six levels on each side of the gap 1.15 eV further apart, on average, than r²SCAN does.", "Tauc's line is fitted to the cells' mean r²SCAN spectrum of independent electrons, raised by that much, where α is 30,000 to 200,000 cm⁻¹. α first reaches 10,000 cm⁻¹ at 4.70 eV and 100,000 cm⁻¹ at 5.20 eV.", "The cells' own indices are 2.075, 2.053, 2.012, 2.151, and those cells' mean density is 6.376 g/cm³."]}, "run_times": ["melt and quench on the learned potential PET-MAD-S 1.6 (with VASP's single points, to correct its pressure), 6 runs (96 to 103 atoms): 8,148 to 10,042 s each on 4 vCPUs (AMD EPYC).", "r²SCAN+rVV10 relaxation in VASP, 6 runs (96 to 103 atoms): 661 to 2,785 s each on 16 vCPUs (AMD EPYC).", "r²SCAN response to a field in VASP, 4 runs (96 to 103 atoms): 1,202 to 3,145 s each on 16 vCPUs (AMD EPYC, Intel Xeon).", "r²SCAN+rVV10 force constants in VASP, 4 runs (96 to 103 atoms): 461 to 977 s each on 16 vCPUs (AMD EPYC, Intel Xeon).", "r²SCAN+rVV10 elastic constants in VASP, 6 runs (96 to 103 atoms): 954 to 2,408 s each on 16 vCPUs (AMD EPYC).", "HSE06 levels in VASP, 4 runs (96 to 103 atoms): 200 to 429 s each on 16 vCPUs (AMD EPYC, Intel Xeon).", "r²SCAN optical spectrum in VASP, 4 runs (96 to 103 atoms): 536 to 1,456 s each on 16 vCPUs (AMD EPYC, Intel Xeon)."]}